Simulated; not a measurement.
{"formula": "CaAu2F12", "space_group": "P-4m2", "property": "barrier to an ion's migration", "of": {"ion": "Ca", "charge": 2, "mechanism": "interstitial", "path": "the easiest"}, "method": {"name": "a search for hops in the learned potential PET-MAD, which gave no path to be calculated in r²SCAN+rVV10", "program": "UPET 0.3.1 and ASE 3.30", "known_error": "For insulators' own interstitials we have compared only four barriers with measurements, and plain r²SCAN was 0.2 to 0.4 eV too low for F in three fluorites, and 0.06 for Ag in AgBr."}, "notes": ["Within one search, any second potential only recalculates the energies, with no atom moved, and its figures aren't given here.", "The values leave out spin–orbit coupling.", "The remaining notes are on the crystal's structure and ground state.", "A real form can lie above another if it is made at high pressure or temperature. DFT can also misrank two forms, as r²SCAN puts rutile above anatase, and hcp Co above bcc.", "In our tests on compounds of Rh, Ir, Pd, Pt or Au with oxygen or a halogen, the gap in r²SCAN+rVV10 was typically 30 to 50% narrower than HSE06's, which may itself be too wide."], "structure": {"cell": {"a": 6.015, "c": 6.465}, "sites": [["Ca", "1a", 0, 0, 0], ["Au", "2g", 0, 0.5, 0.2391], ["F", "2g", 0, 0.5, 0.5316], ["F", "2g", 0, 0.5, 0.9435], ["F", "8l", 0.2066, 0.2579, 0.2282]], "relaxed_in": "r²SCAN+rVV10", "starting_structure": "a calculated one from the Materials Project"}, "values": {"barrier_eV": null}, "ground_state": {"method": "r²SCAN+rVV10", "program": "dft", "energy_above_hull_meV_per_atom": 34, "magnetic_order": "none"}, "notes_on_the_results": {"notes": ["No barrier is given, since the perfect crystal is unstable in the learned potential PET-MAD: relaxed from small random shifts, its atoms end up to 2.1 Å from their sites, and its energy falls by 20 meV per atom, which is too far for the search to follow hops between those sites. That rests on structures that the potential relaxed and DFT didn't.", "The remaining notes are on the crystal's structure and ground state.", "The crystal lies 34 meV per atom above another structure of this formula, one built by analogy in space group C2."]}, "run_times": {"this_property": ["The learned potential PET-MAD, relaxations and nudged elastic bands for an interstitial's hops, unfinished (61 atoms): 1.9 min on 16 vCPUs (AMD EPYC)."]}}